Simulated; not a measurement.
{"formula": "VMoAu", "space_group": "C2/m", "property": "magnetic ground state among collinear orders", "method": {"name": "r²SCAN", "program": "dft", "known_error": "On metals of V to Ni other than oxides and halides in our tests, it told rightly whether a magnet has a net moment or is an antiferromagnet in 82 of 96, made strong magnets' net moments 14% too large on average, and gave moments to 13 of 22 that have no magnetic order. Its competing phases and elements may have used any of our builds. Put on one zero, their energies agreed within 0.13 meV per atom in nine of ten, but about one magnetic run in fifty ended in another state."}, "notes": ["The moments are spins alone, and a site's is that within a sphere whose radius is about 0.4 of its atom's shortest bond.", "The values with spin–orbit coupling rest on a further run, with no atom moved and the spins started along c. All the others leave it out.", "Plain r²SCAN's moments in the antiferromagnetic metals that we tested were about right where the measured ones are large, but 1 to 2 μB too high where those are about 2 μB or less. Plain r²SCAN also gives moments, small or large, to many metals that have no magnetic order."], "caution": "Some of these results are doubtful; see the notes after them.", "structure": {"cell": {"a": 4.449, "b": 3.187, "c": 13.39, "beta": 94.81}, "sites": [["V", "4i", 0.189, 0, 0.2592], ["Mo", "4i", 0.2711, 0, 0.5829], ["Au", "4i", 0.2845, 0, 0.906]], "relaxed_in": "r²SCAN", "starting_structure": "a calculated one from the Alexandria database"}, "values": {"magnetic_order": "antiferromagnetic", "kind_of_order_is_decided_in_this_method": true, "net_moment_μB_per_formula_unit": 0.0, "site_moments_μB": {"V": [1.48, -1.48], "Mo": [0.19, -0.19]}, "with_spin_orbit": {"sizes_of_spin_moments_μB": {"V": 1.47, "Mo": 0.18}}, "without_it_on_the_same_k_points": {"sizes_of_spin_moments_μB": {"V": 1.49, "Mo": 0.19}}, "list_of_orders": [{"order": "the ground state's order (spins opposed in all of the V–V pairs at 2.74 Å, none at 6.62 Å and all at 7.00 Å)", "energy_meV_per_magnetic_atom": -74}, {"order": "spins opposed in all of the V–V pairs at 2.74 Å, none at 6.62 Å and none at 7.00 Å", "energy_meV_per_magnetic_atom": -60}, {"order": "spins opposed in all of the V–V pairs at 2.74 Å, all at 6.62 Å and none at 7.00 Å", "energy_meV_per_magnetic_atom": -30}, {"order": "spins opposed in half of the V–V pairs at 2.74 Å, half at 6.62 Å and none at 7.00 Å (0.4 μB on V)", "energy_meV_per_magnetic_atom": -0.9}, {"order": "no moments", "energy_meV_per_magnetic_atom": 0}]}, "ground_state": {"method": "r²SCAN", "program": "dft", "energy_above_hull_meV_per_atom": 109}, "notes_on_the_results": {"notes": ["By their coarse meshes of k-points, the list's energies can be several meV off.", "Spins are opposed in all of the V–V pairs at 2.74 Å and in none at 3.19 Å. The spins form alternating (100) layers, 2.2 Å apart. Only some starts reach its moments, and DFT often gives such a metal moments that the real one lacks, so this one's may not be real.", "This is the lowest state found from 22 collinear starts. The list's distances and energies, per V, are from rougher runs with fewer k-points, on one structure close to the final one. With the two compared states relaxed and with the full k-points, this state lies 52 meV per V below the state without moments.", "By our own fit to the orders' energies, the couplings compete. So a non-collinear order, which this search leaves out, may be lower."]}}